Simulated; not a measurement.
{"formula": "Y2NbRh5Ga2", "space_group": "P4/mbm", "property": "relaxed structure and formation energy", "method": {"name": "r²SCAN", "program": "dft", "known_error": "On alloys and other crystals with few anions or none in our tests, it missed measured formation enthalpies by 0.05 eV per atom and volumes by 1.5% on average. Its competing phases and elements may have used any of our builds. Put on one zero, their energies agreed within 0.13 meV per atom in nine of ten, but about one magnetic run in fifty ended in another state."}, "notes": ["A learned potential took the relaxation's first steps, and DFT finished it. No distortion of lower symmetry was looked for, except any that an order of spins or orbitals brings, so the crystal may be unstable against one.", "The hull is built from a list of measured and predicted phases of these elements, in the same method. Most of those were relaxed by a learned potential and then loosely by DFT, which in a few left the potential's cell as it was.", "In our tests the cohesive energies of 22 transition metals missed by 0.4 eV per atom on average, and a compound carries its elements' errors in proportion.", "The states at the Fermi level are averaged over about 0.1 eV.", "A label such as Rh1 counts that element's sites, in the structure's order.", "Our list of phases has no other structure of this formula, so none was compared."], "structure": {"cell": {"a": 9.789, "c": 3.521}, "sites": [["Y", "4g", 0.1725, 0.6725, 0], ["Nb", "2a", 0, 0, 0], ["Rh", "2c", 0, 0.5, 0.5], ["Rh", "8j", 0.0662, 0.202, 0.5], ["Ga", "4g", 0.375, 0.875, 0]], "relaxed_in": "r²SCAN", "before_relaxation": {"source": "a calculated one from the Alexandria database", "space_group": "P4/mbm", "cell": {"a": 9.862, "c": 3.554}, "sites": [["Y", "4g", 0.1726, 0.6726, 0], ["Nb", "2a", 0, 0, 0], ["Rh", "2c", 0, 0.5, 0.5], ["Rh", "8j", 0.0655, 0.2017, 0.5], ["Ga", "4g", 0.3745, 0.8745, 0]]}}, "values": {"formation_energy_eV_per_atom": -0.795, "energy_above_hull_meV_per_atom": 22, "cohesive_energy_eV_per_atom": 5.55, "band_gap_eV": 0.0, "states_at_fermi_level_per_eV_per_atom": 0.37, "unenhanced_sommerfeld_coefficient_mJ_per_K2_per_mol_of_atoms": 0.88, "density_g_per_cm3": 9.1, "volume_Å3_per_atom": 16.87, "magnetic_order": "none", "dimensions_of_bonding": 3, "is_polar": false, "nearest_neighbours_Å": {"Rh–Ga": 2.47, "Nb–Rh": 2.73, "Y–Ga": 2.8}, "neighbours": {"Y": "3 Ga (1 at 2.80 and 2 at 2.95 Å), 10 Rh (2 at 2.97, 4 at 3.12 and 4 at 3.17 Å), 2 Y at 3.52 Å and 2 Nb at 3.62 Å", "Nb": "8 Rh at 2.73 Å, 2 Nb at 3.52 Å and 4 Y at 3.62 Å", "Rh1": "4 Ga at 2.47 Å, 4 Y at 2.97 Å and 4 Rh at 2.99 Å", "Rh2": "2 Ga at 2.51 Å, 2 Nb at 2.73 Å, 3 Rh (2 at 2.94 and 1 at 2.99 Å) and 4 Y (2 at 3.12 and 2 at 3.17 Å)", "Ga": "6 Rh (2 at 2.47 and 4 at 2.51 Å) and 3 Y (1 at 2.80 and 2 at 2.95 Å)"}, "shortest_distances_of_other_pairs_Å": {"Ga–Ga": 3.46, "Nb–Ga": 3.87}, "lowest_mixture_of_other_formulas": [{"formula": "Y2Rh3Ga", "space_group": "R-3m", "share_of_atoms": 0.6, "formation_energy_eV_per_atom": -0.904, "structure_is_from": "OQMD"}, {"formula": "Rh2NbGa", "space_group": "I4/mmm", "share_of_atoms": 0.4, "formation_energy_eV_per_atom": -0.687, "structure_is_from": "Alexandria"}], "energy_above_that_mixture_meV_per_atom": 22}, "notes_on_the_results": {"notes": ["The formation energy is relative to hcp Y (ferromagnetic in r²SCAN, unlike the real metal; the moments lower that metal by about 40 meV per Y atom), bcc Nb, fcc Rh and α-Ga.", "No lower state came from starting with parallel or opposed spins."]}, "run_times": {"relaxation_and_ground_state": ["The learned potential PET-MAD, first guess at the structure, which DFT may not use (20 atoms): 13 s on 4 vCPUs (AMD EPYC).", "r²SCAN single point, 7 runs (20 atoms): from 23 s (90 k-points, light settings) to 58 s (90 k-points, spin-polarised, light settings) on 4 vCPUs (Intel Xeon), summing to 5.0 min.", "r²SCAN single point, 5 runs: from 11 s (20 atoms, 252 k-points) to 34 s (40 atoms, 54 k-points, spin-polarised, light settings) on 16 vCPUs, summing to 1.7 min.", "r²SCAN relaxation, 2 runs (20 atoms): 14 s (252 k-points, 4 steps) and 33 s (108 k-points, 5 steps) on 16 vCPUs.", "r²SCAN single point with band energies (20 atoms, 126 k-points, bands at 96 k-points): 32 s on 16 vCPUs (Intel Xeon).", "Together these used 69 vCPU-minutes."]}}